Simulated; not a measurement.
{"formula": "CdSe", "space_group": "F-43m", "property": "the elastic constants, and the bulk, shear and Young's moduli, in a hybrid", "method": {"name": "small strains in a hybrid, starting from the crystal as relaxed in B3LYP", "program": "dft", "run_in": "B3LYP", "as_run": ["The DFT code strained the relaxed crystal in B3LYP. Its stresses are corrected for a coarse k-mesh by runs of r²SCAN."], "in_general": "The crystal is strained slightly along each independent direction, in the hybrid that relaxed it and its own magnetic order. Each cell's atoms are relaxed on a coarse k-mesh, and r²SCAN's change of stress on a fine one corrects for that, except in a magnetic or correlated insulator, or where a strain nearly closes r²SCAN's gap. The moduli are Hill's means at 0 K. The DFT code relaxes the crystal and each strained cell's atoms, and gives the stresses. Our own scripts combine them and fit the constants."}, "notes": ["The DFT code strained the relaxed crystal in B3LYP. Its stresses are corrected for a coarse k-mesh by runs of r²SCAN."], "structure": {"cell": {"a": 6.237}, "sites": [["Cd", "4a", 0, 0, 0], ["Se", "4c", 0.25, 0.25, 0.25]], "relaxed_in": "B3LYP", "starting_structure": "a calculated one from the Materials Project"}, "values": {"bulk_modulus_in_GPa": 45, "shear_modulus_in_GPa": 17, "Young's_modulus_in_GPa": 45}, "notes_on_the_results": {"notes": ["Elastic constants in GPa (atoms relaxed under strains of about 1%): C₁₁ = 58.5, C₁₂ = 38.3, C₄₄ = 24.0.", "A polycrystal, by Hill's mean: bulk modulus 45.0 GPa, shear modulus 17.0 GPa, Young's modulus 45.2 GPa, Poisson's ratio 0.33.", "Held at the hybrid's lattice and not its own, and with its atoms relaxed, r²SCAN gives a bulk modulus of 40.7 GPa and a shear modulus of 16.3 GPa."]}, "run_times": {"this_calculation": ["r²SCAN relaxation in a fixed cell for the elastic constants, 3 runs (2 atoms, 1,024 k-points): from 5 s (1 step) to 13 s (3 steps) on 4 vCPUs (AMD EPYC), summing to 31 s.", "B3LYP relaxation in a fixed cell for the elastic constants, 2 runs (2 atoms, 5×5×5 k-mesh, 1 step): 5 to 6 s each on 16 vCPUs (AMD EPYC).", "r²SCAN single point for the elastic constants, 4 runs (2 atoms): from 5 s (5×5×5 k-mesh) to 10 s (1,024 k-points) on 4 vCPUs (AMD EPYC), summing to 29 s.", "Together these used 6.9 vCPU-minutes."]}}